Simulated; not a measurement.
{"material": "amorphous Al₆₁La₂₅Ti₁₄ oxide", "nominal_atomic_percent": {"Al": 23.74, "La": 9.73, "O": 61.09, "Ti": 5.45}, "how_its_cells_were_made": "The learned potential PET-MAD-S 1.6 cooled 6 melts of about 101 atoms (starting temperature 3300 to 3800 K) at 73 to 84 K/ps, with its pressure corrected to DFT's, to 45% of their starting temperature, and then to 300 K in a few ps. VASP, in r²SCAN+rVV10 without spin, then relaxed each glass's atoms and volume at 0 K. Springs kept the hot anions from pairing. So fast a quench leaves more disorder than a real glass has, and the composition may really crystallise or unmix.", "cell": "Number 6 of 6. One cell's values scatter about the glass's.", "atoms_in_the_cell": {"Al": 24, "La": 10, "O": 63, "Ti": 6}, "structure": {"method": "A learned potential's quench, last relaxed in r²SCAN+rVV10 by our DFT code.", "cubic_cell_side_angstrom": 10.849, "positions_angstrom": {"Al": [[10.21, 5.76, 3.52], [5.98, 1.36, 1.66], [10.83, 7.55, 7.78], [5.26, 9.43, 6.19], [9.97, 10.21, 8.34], [6.64, 10.62, 4.27], [8.15, 6.98, 4.64], [6.5, 4.38, 1.28], [5.43, 7.61, 3.24], [9.58, 4.83, 6.52], [3.32, 4.68, 6.35], [5.45, 4.99, 4.3], [0.97, 6.88, 0.09], [5.3, 6.67, 7.64], [2.88, 1.16, 1.97], [10.04, 4.89, 0.81], [9.06, 1.89, 6.27], [4.11, 5.85, 10.32], [1.57, 6.98, 5.18], [7.07, 2.8, 4.07], [3.09, 8.39, 1.08], [7.81, 8.39, 7.3], [0.95, 2.2, 6.72], [3.42, 9.53, 4.12]], "La": [[3.85, 1.69, 5.37], [2.83, 8.94, 8.28], [1.12, 4.32, 9.05], [8.44, 1.95, 10.14], [6.03, 9.27, 10.42], [4.43, 2.6, 9.77], [10.81, 2.12, 3.26], [10.65, 9.65, 5.12], [8.18, 5.72, 9.27], [2.75, 4.86, 2.35]], "O": [[0.09, 7.5, 5.98], [4.93, 4.78, 0.63], [3.31, 0.28, 3.43], [8.33, 0.01, 8.85], [2.95, 6.71, 0.53], [5.24, 2.08, 7.48], [9.28, 9.19, 1.08], [9.23, 5.53, 4.98], [3.69, 10.23, 5.91], [9.13, 7.12, 3.11], [1.13, 7.23, 9.19], [3.81, 4.18, 4.71], [0.5, 1.87, 8.4], [4.51, 7.95, 6.77], [9.3, 8.46, 8.21], [6.03, 0.73, 9.54], [4.5, 6.1, 3.19], [3.93, 8.6, 2.59], [0.66, 9.41, 7.64], [6.4, 9.48, 7.71], [1.08, 5.97, 3.79], [6.92, 10.77, 1.3], [2.41, 3.22, 6.89], [1.0, 5.11, 0.51], [7.66, 7.7, 10.41], [1.16, 1.27, 5.27], [9.73, 0.32, 6.68], [4.36, 1.47, 1.12], [10.79, 10.59, 10.01], [2.12, 2.6, 2.62], [8.02, 4.5, 7.13], [5.53, 9.17, 4.36], [8.28, 10.33, 3.81], [10.74, 10.5, 2.75], [10.34, 3.21, 6.37], [6.45, 4.09, 3.02], [4.95, 5.04, 7.03], [6.48, 6.52, 4.48], [7.78, 2.07, 7.43], [2.1, 2.56, 10.42], [6.18, 3.53, 5.36], [8.62, 2.22, 4.59], [8.28, 8.41, 5.63], [6.51, 3.92, 9.15], [9.7, 3.92, 10.22], [10.01, 6.66, 0.42], [3.32, 4.72, 9.27], [6.18, 1.34, 3.45], [2.91, 0.45, 8.87], [7.93, 5.39, 0.95], [9.34, 1.31, 1.43], [1.26, 8.44, 1.04], [6.77, 2.68, 0.82], [10.11, 4.35, 2.48], [6.66, 7.9, 1.97], [3.75, 9.22, 10.57], [6.22, 0.22, 5.89], [10.24, 5.77, 7.84], [7.02, 6.89, 7.58], [1.72, 0.32, 0.9], [4.93, 7.02, 9.33], [2.03, 8.57, 4.57], [2.34, 6.08, 6.44]], "Ti": [[8.64, 10.59, 2.05], [6.42, 3.63, 7.32], [8.28, 7.36, 1.22], [6.67, 0.59, 7.86], [0.28, 9.99, 0.99], [1.51, 1.01, 9.76]]}}, "density": {"method": "The volume that VASP's r²SCAN+rVV10 gave after the learned potential's quench.", "known_error": "It was 4% from the measured density (root mean square) in 45 oxide glasses and dense films.", "g_per_cm3": 4.33}, "thermal_conductivity": {"method": "Calculated by the harmonic theory of Allen and Feldman, in r²SCAN+rVV10 without spin, by our plane-wave PAW DFT code. That relaxed the cell's atoms again at its volume, to 0.003 eV/Å, and found its force constants by perturbation theory, at 500 eV and Γ. They were interpolated to 4×4×4 wavevectors, with the long-ranged forces of the Born charges. A mode's diffusivity sums its couplings to the others by the heat flux, and we gave that sum's delta function a Gaussian's standard deviation of 1.2 meV, which is four spacings of the lower half of the modes. The modes have Bose–Einstein statistics, and the structure is frozen at every temperature. Anharmonicity, the long free paths of sound waves, any electrons' heat and a film's interfaces are left out.", "known_error": "It usually reads low, and it failed its check on films. For about 55 bulk oxide glasses at room temperature, it gave a median 0.8 of the measured value, and 0.65 to 1.1 for eight in ten. About a quarter of those were measured as diffusivities, which we multiplied by our own heat capacities. For 19 oxide and nitride films the median was 0.8 too, but that range was 0.5 to 1.6, and it predicted the changes between one laboratory's films no better than assuming none. In–Zn and In–Ga–Zn oxides read 0.45 to 0.75, and no oxide of Hf or Zr could be checked. Other temperatures are nearly unchecked, and the cold values can be much lower still, as Si₃N₄'s was at 100 K.", "at_300_k_w_per_m_k": 1.01, "along_x_y_and_z_at_300_k_w_per_m_k": [1.03, 1.04, 0.957], "by_temperature_w_per_m_k": {"100 K": 0.442, "150 K": 0.655, "200 K": 0.813, "250 K": 0.927, "300 K": 1.01, "400 K": 1.11, "500 K": 1.17, "600 K": 1.21}}, "dielectric_response": {"method": "Perturbation theory in r²SCAN+rVV10 by our DFT code, on a shifted 2×2×2 mesh, with the ions' part from the harmonic modes at Γ. One soft mode can dominate that part in a cell.", "known_error": "These weren't themselves checked against measurements. In 356 oxide cells both constants were a median 2% above those of a method in VASP, whose static constant erred by about 25% against measured oxides. That one was 1.6 to 1.8 times too high for five of nine films with much La or Zr, and only 0.4 to 0.6 of the four highest measured constants, those of Nb₂O₅, SrTa₂O₆, LaLuO₃ and a bismuth borate.", "electronic_dielectric_constant": 3.56, "static_dielectric_constant": 15.4, "mean_born_charges_e": {"Al": 2.84, "La": 4.06, "O": -2.12, "Ti": 4.18}}, "run_times": ["r²SCAN+rVV10 relaxation, perturbation theory with a field and Allen–Feldman sums in our DFT code (103 atoms): 522 s on 16 vCPUs (AMD EPYC)."]}